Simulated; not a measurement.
{"material": "amorphous SiO₂/largely crystalline HfO₂ with an oxide layer of 75% Y and 25% Eu", "family": "dipole layers between amorphous silica and largely crystalline hafnia", "design": {"dopant": "Y", "codopant": "Eu", "share": 25}, "added_cations_1e14_per_cm2": {"Eu": 1.81, "Y": 5.44}, "method": "Learned potentials made this structure. NEP89 quenched the two films, and PET-MAD relaxed them, and then, with every mass set to 25 u, melted the middle of the stack at 5000 K, held it at 3200 K for 4.5 ps, cooled it to 1400 K in 9 ps and then to 100 K, and relaxed it. r²SCAN in VASP at 420 eV (PAW, Γ point, dipole correction) then relaxed it for up to 12 steps, towards 0.12 eV/Å. Atoms tagged 0 stayed where the potentials put them, and those tagged 2 moved as one body. A threshold shift is the vacuum step of a blank, which is the same stack with a layer of HfO₂, less this stack's. The learned potential is poor for open 4f shells, so it melted Y in place of Eu, and only the DFT relaxation tells the two apart. There Eu is trivalent, with its 4f electrons held in the core, so their levels are left out of the gap. Our DFT code has no PAW file of Eu, Gd or Yb with 4f in the core, so VASP calculated these cells. The undoped ones are our DFT code's.", "check_against_measurements": "This method missed its check: for six elements, differences between mean shifts were 0.32 V off, where 0.25 was allowed and predicting no change gives 0.44. That supports a large change's direction, and not its size. The other quantities are unchecked. No measured shift was compared for Eu. Measured with Y alone, in other stacks: −0.14 V for 0.1 nm of its oxide, and −0.22 V for 0.7 nm (Zheng et al., IEEE Transactions on Electron Devices, 2022).", "limits": "There is no silicon channel, gate metal or fixed charge, and the layer was put at the interface by hand. The potentials have no explicit long-range electrostatics. PET-MAD's energies favour large dipoles more than r²SCAN's do, so it probably exaggerates differences between layers. The slab's free faces can set its gap. The melt's height is fixed by an assumed volume for each oxide, which the added thickness mostly repeats.", "note": "This is one small glass. Its step scatters from glass to glass by 0.6 to 1.2 V, depending on the layer, so only the mean of many is a prediction. A state's shares are of its weight inside VASP's PAW spheres, and another division would give other shares.", "zero_of_the_shifts": "The blank only adds HfO₂ to HfO₂, which should shift nothing, yet its vacuum step lies 0.26 ± 0.05 V from that of the stack with no layer, for an unknown cause. So the zero of these shifts is unsure by about that much, and those from the blank were mostly more negative than the measured ones.", "threshold_shift_of_all_cells_V": {"mean": -0.601, "standard_error": 0.073, "cells": 128, "mean_from_the_stack_with_no_layer": -0.336}, "r2SCAN": {"vacuum_step_hafnia_less_silica_eV": -1.343, "slab_gap_eV": 4.298, "highest_filled_state_shares": {"O": 0.95, "Si": 0.0, "Hf": 0.0, "Y": 0.04, "Eu": 0.01}, "lowest_empty_state_shares": {"O": 0.15, "Si": 0.0, "Hf": 0.85, "Y": 0.0, "Eu": 0.0}, "threshold_shift_V": 0.377, "largest_force_left_eV_per_angstrom": 0.193, "dopants": {"Eu": {"effective_coordination_number": 5.29, "oxygen_bond_angstrom": 2.29, "share_of_its_oxygens_on_Si": 0.4, "share_of_its_oxygens_on_Hf": 0.5}, "Y": {"effective_coordination_number": 4.67, "oxygen_bond_angstrom": 2.218, "share_of_its_oxygens_on_Si": 0.41, "share_of_its_oxygens_on_Hf": 0.63}}, "Si_O_Si_bridges": 42, "oxygens_on_one_Si": 12, "O_O_bonds": 0}, "HSE06_on_that_structure": {"slab_gap_eV": 5.492}, "structure_from_the_learned_potentials": {"cell_angstrom": [10.5, 10.5, 29.0], "elements": "O Si Si Si O O O Si O O O O O O O Si O O Si Si O O Si O O Si O O Si O Si O Si O Si O O O Si O O O O O Si Si O O O Si O O O O Si O O Si O O O O O Si O Si O Si Si Si O O O O Hf O O O Hf Hf O Hf O Hf Hf O O Hf O O O O Hf O O O O Hf Hf O O O Hf O O Hf O O O O Hf O Hf Hf O O Hf Hf Hf O O O O O O O O O Hf O O Hf Hf Hf Hf O O O O Hf O O O O O O O Y Y Y O O O Eu Y O Eu Y Y O O O O O", "tags": "00010101100101010011101101110001011110000001000010010101011110101100010112121211111222221212111212222222112122211212121121221211112122121122211111111111111111111111", "positions_angstrom": [[7.743, 0.365, 5.475], [9.655, 6.299, 8.093], [7.18, 1.645, 6.35], [8.432, 6.072, 10.794], [1.966, 5.513, 5.677], [2.774, 3.776, 9.666], [10.245, 7.582, 7.308], [2.726, 9.653, 10.235], [1.759, 0.382, 10.787], [6.762, 8.245, 5.28], [7.498, 1.3, 7.928], [9.708, 0.226, 9.99], [8.402, 5.485, 7.443], [7.535, 5.718, 13.802], [0.429, 5.288, 8.015], [8.413, 0.494, 10.913], [3.124, 0.401, 6.701], [3.268, 7.054, 7.439], [2.458, 8.573, 12.953], [3.108, 4.12, 11.228], [9.152, 4.624, 10.961], [9.973, 4.476, 5.723], [5.27, 6.337, 10.938], [5.139, 7.544, 11.923], [5.882, 6.712, 7.268], [8.05, 7.249, 13.542], [8.924, 6.965, 12.095], [7.183, 10.198, 10.108], [1.796, 0.036, 7.571], [5.55, 1.588, 6.15], [4.544, 6.226, 8.026], [2.347, 8.429, 11.306], [3.195, 3.532, 8.118], [6.859, 5.94, 10.711], [9.191, 3.108, 11.515], [6.19, 3.433, 13.295], [2.54, 7.03, 13.499], [1.057, 1.199, 8.466], [6.973, 10.341, 8.477], [4.412, 6.795, 5.141], [4.245, 4.676, 7.643], [9.366, 8.758, 5.289], [4.045, 2.17, 8.226], [4.458, 5.027, 11.311], [7.913, 9.271, 5.869], [8.308, 4.665, 6.046], [7.144, 5.593, 5.242], [2.264, 9.379, 8.616], [3.672, 2.904, 12.187], [2.872, 6.86, 5.861], [5.365, 10.351, 8.119], [4.686, 6.754, 9.503], [7.734, 9.245, 7.518], [4.235, 10.012, 10.571], [6.051, 6.814, 5.656], [0.094, 2.438, 10.963], [7.751, 3.126, 6.02], [7.494, 4.101, 13.941], [4.284, 2.033, 14.535], [3.021, 10.47, 16.596], [3.745, 9.414, 13.606], [1.903, 3.441, 7.106], [9.188, 6.774, 9.558], [0.908, 4.65, 6.582], [7.046, 8.445, 13.48], [4.549, 3.275, 13.546], [0.64, 10.018, 6.6], [0.274, 8.526, 6.109], [4.538, 0.976, 7.268], [0.564, 1.134, 10.03], [1.712, 7.989, 5.471], [8.056, 2.102, 10.942], [6.053, 5.774, 18.145], [2.169, 5.713, 22.038], [9.999, 2.32, 19.526], [10.142, 2.218, 21.831], [1.456, 1.969, 17.895], [2.17, 9.214, 22.041], [5.298, 2.147, 19.679], [4.886, 5.461, 19.707], [6.494, 1.931, 18.027], [9.786, 5.73, 19.756], [7.784, 3.81, 15.511], [3.635, 9.212, 23.438], [6.3, 0.469, 22.336], [7.415, 2.22, 22.039], [4.887, 5.718, 21.854], [6.3, 7.467, 22.337], [8.576, 6.018, 17.834], [4.93, 0.466, 23.811], [0.561, 5.75, 18.208], [7.746, 3.969, 23.855], [9.758, 9.346, 19.602], [6.213, 3.934, 20.226], [0.8, 3.915, 20.171], [7.412, 9.219, 22.041], [9.513, 2.98, 17.637], [3.635, 2.212, 23.438], [8.892, 2.218, 23.419], [10.184, 7.468, 23.786], [7.744, 0.47, 23.854], [10.141, 5.717, 21.831], [3.634, 5.712, 23.436], [4.887, 9.218, 21.855], [0.727, 7.461, 20.17], [2.114, 0.19, 18.508], [2.487, 7.462, 23.855], [0.623, 1.316, 14.679], [2.487, 3.963, 23.854], [4.931, 7.464, 23.812], [1.056, 0.463, 22.319], [3.162, 6.065, 18.966], [1.833, 7.446, 18.428], [1.055, 3.962, 22.316], [3.168, 8.851, 18.961], [2.487, 0.462, 23.859], [7.346, 0.128, 17.277], [8.892, 5.716, 23.419], [2.892, 5.901, 15.208], [4.025, 3.618, 19.135], [10.186, 3.964, 23.787], [8.488, 8.939, 17.824], [10.183, 0.467, 23.787], [4.931, 3.966, 23.812], [5.827, 7.454, 20.165], [4.888, 2.219, 21.855], [6.196, 0.385, 20.285], [2.495, 4.143, 16.263], [4.894, 9.392, 19.782], [0.667, 9.234, 18.173], [2.17, 2.211, 22.04], [7.233, 7.457, 18.532], [1.055, 7.464, 22.316], [8.891, 9.217, 23.419], [4.324, 9.281, 15.606], [7.414, 5.718, 22.04], [8.633, 7.516, 19.985], [8.86, 0.624, 19.204], [7.745, 7.467, 23.853], [6.3, 3.968, 22.337], [10.14, 9.217, 21.831], [4.199, 7.353, 15.847], [0.798, 0.477, 20.139], [8.644, 0.638, 15.842], [5.988, 9.11, 18.155], [0.624, 5.334, 14.667], [3.818, 0.74, 19.448], [5.623, 9.52, 12.128], [9.631, 2.542, 15.559], [0.646, 6.224, 12.735], [1.0, 9.035, 13.429], [4.059, 4.693, 14.154], [8.517, 10.496, 12.415], [9.752, 10.012, 14.156], [2.093, 4.095, 18.368], [6.048, 10.129, 15.826], [10.136, 6.454, 16.202], [7.509, 4.008, 17.897], [2.482, 1.955, 15.618], [1.63, 7.229, 16.431], [9.26, 7.671, 14.566], [8.856, 3.36, 13.162], [8.768, 3.982, 19.798], [1.781, 4.802, 11.799]]}, "structure_after_r2SCAN": {"cell_angstrom": [10.5, 10.5, 29.0], "elements": "O Si Si Si O O O Si O O O O O O O Si O O Si Si O O Si O O Si O O Si O Si O Si O Si O O O Si O O O O O Si Si O O O Si O O O O Si O O Si O O O O O Si O Si O Si Si Si O O O O Hf O O O Hf Hf O Hf O Hf Hf O O Hf O O O O Hf O O O O Hf Hf O O O Hf O O Hf O O O O Hf O Hf Hf O O Hf Hf Hf O O O O O O O O O Hf O O Hf Hf Hf Hf O O O O Hf O O O O O O O Y Y Y O O O Eu Y O Eu Y Y O O O O O", "tags": "00010101100101010011101101110001011110000001000010010101011110101100010112121211111222221212111212222222112122211212121121221211112122121122211111111111111111111111", "positions_angstrom": [[7.743, 0.365, 5.475], [9.655, 6.299, 8.093], [7.18, 1.645, 6.35], [8.296, 5.851, 10.616], [1.966, 5.513, 5.677], [2.755, 3.847, 9.62], [10.245, 7.582, 7.308], [2.78, 9.524, 10.253], [1.789, 0.235, 10.798], [6.762, 8.245, 5.28], [7.498, 1.3, 7.928], [9.752, 0.035, 10.108], [8.402, 5.485, 7.443], [7.187, 5.352, 13.672], [0.429, 5.288, 8.015], [8.365, 0.358, 10.886], [3.124, 0.401, 6.701], [3.268, 7.054, 7.439], [2.363, 8.073, 12.842], [3.058, 4.05, 11.197], [9.168, 4.481, 10.757], [9.973, 4.476, 5.723], [5.294, 6.197, 10.895], [5.599, 7.399, 11.872], [5.882, 6.712, 7.268], [7.847, 6.83, 13.46], [8.622, 6.682, 11.985], [7.177, 10.097, 10.055], [1.796, 0.036, 7.571], [5.55, 1.588, 6.15], [4.544, 6.226, 8.026], [2.43, 8.192, 11.202], [3.195, 3.532, 8.118], [6.749, 5.525, 10.449], [9.194, 2.977, 11.348], [6.152, 2.921, 13.165], [2.466, 6.519, 13.357], [1.057, 1.199, 8.466], [6.973, 10.341, 8.477], [4.412, 6.795, 5.141], [4.245, 4.676, 7.643], [9.366, 8.758, 5.289], [4.045, 2.17, 8.226], [4.297, 5.088, 11.439], [7.913, 9.271, 5.869], [8.308, 4.665, 6.046], [7.144, 5.593, 5.242], [2.264, 9.379, 8.616], [3.713, 2.718, 11.887], [2.872, 6.86, 5.861], [5.365, 10.351, 8.119], [4.642, 6.711, 9.524], [7.734, 9.245, 7.518], [4.279, 9.854, 10.718], [6.051, 6.814, 5.656], [0.117, 2.308, 10.914], [7.751, 3.126, 6.02], [7.4, 3.731, 13.775], [4.182, 1.353, 14.043], [2.752, 9.804, 16.406], [3.566, 8.871, 13.675], [1.903, 3.441, 7.106], [9.12, 6.732, 9.545], [0.908, 4.65, 6.582], [7.197, 8.25, 13.693], [4.501, 2.758, 13.317], [0.64, 10.018, 6.6], [0.274, 8.526, 6.109], [4.538, 0.976, 7.268], [0.591, 0.988, 10.038], [1.712, 7.989, 5.471], [8.07, 1.969, 10.777], [5.736, 4.969, 17.898], [1.814, 4.871, 21.759], [9.728, 1.503, 19.262], [9.787, 1.376, 21.552], [1.019, 1.163, 17.774], [1.815, 8.371, 21.762], [4.949, 1.321, 19.411], [4.565, 4.626, 19.433], [6.193, 1.143, 17.802], [9.435, 4.91, 19.512], [7.79, 3.402, 15.319], [3.28, 8.37, 23.159], [5.945, -0.373, 22.058], [7.06, 1.378, 21.76], [4.532, 4.876, 21.575], [5.945, 6.625, 22.058], [8.257, 5.222, 17.692], [4.575, -0.376, 23.532], [0.255, 4.932, 18.007], [7.391, 3.127, 23.576], [9.435, 8.521, 19.348], [5.862, 3.095, 19.966], [0.49, 3.078, 19.918], [7.057, 8.376, 21.763], [9.213, 2.255, 17.436], [3.28, 1.37, 23.16], [8.537, 1.375, 23.14], [9.83, 6.625, 23.507], [7.389, -0.372, 23.575], [9.786, 4.874, 21.552], [3.279, 4.87, 23.157], [4.532, 8.376, 21.576], [0.366, 6.648, 19.93], [1.765, -0.613, 18.252], [2.132, 6.62, 23.576], [0.433, 0.625, 14.484], [2.132, 3.12, 23.575], [4.576, 6.622, 23.533], [0.701, -0.38, 22.04], [2.824, 5.227, 18.794], [1.524, 6.618, 18.248], [0.7, 3.12, 22.038], [2.842, 8.05, 18.678], [2.132, -0.38, 23.58], [7.093, -0.616, 17.081], [8.537, 4.874, 23.14], [2.636, 5.218, 14.972], [3.755, 2.796, 18.745], [9.831, 3.122, 23.508], [8.135, 8.136, 17.592], [9.828, -0.375, 23.508], [4.576, 3.124, 23.534], [5.493, 6.648, 19.889], [4.533, 1.377, 21.577], [5.855, -0.454, 19.996], [2.148, 3.294, 15.964], [4.555, 8.574, 19.506], [0.344, 8.396, 17.928], [1.815, 1.369, 21.762], [6.898, 6.653, 18.291], [0.7, 6.621, 22.038], [8.536, 8.374, 23.14], [4.128, 8.526, 15.658], [7.059, 4.876, 21.761], [8.282, 6.724, 19.756], [8.556, -0.188, 18.913], [7.39, 6.625, 23.574], [5.945, 3.126, 22.058], [9.786, 8.375, 21.552], [3.972, 6.592, 15.72], [0.452, -0.388, 19.898], [8.408, -0.021, 15.722], [5.579, 8.29, 17.808], [0.571, 4.752, 14.394], [3.469, -0.082, 19.2], [5.582, 9.426, 12.387], [9.454, 1.838, 15.398], [0.406, 5.932, 12.646], [0.788, 8.341, 13.155], [3.993, 4.04, 14.148], [8.222, 10.369, 12.396], [9.456, 9.339, 13.984], [1.773, 3.266, 18.087], [5.774, 9.549, 15.604], [9.838, 5.57, 15.995], [7.197, 3.214, 17.694], [2.377, 1.212, 15.206], [1.387, 6.402, 16.273], [9.204, 6.955, 14.383], [8.797, 3.215, 12.959], [8.45, 3.162, 19.585], [1.661, 4.514, 11.797]]}, "run_times": ["melt and quench of 2 cells with the learned potential PET-MAD, 64 runs (164 atoms): 2,312 to 5,777 s each on 4 vCPUs (AMD EPYC, Intel Xeon).", "r²SCAN relaxation in VASP, 128 runs (164 atoms): 1,114 to 4,416 s each on 16 vCPUs (AMD EPYC, Intel Xeon).", "HSE06 single point in VASP, 4 runs (164 atoms): 1,417 to 2,151 s each on 16 vCPUs (AMD EPYC)."]}